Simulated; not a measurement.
{"formula": "C12H10Dy2O16", "space_group": "P-1", "property": "point defect", "of": {"defect": "O vacancy", "site": ["O", "2i", 0.0226, 0.8227, 0.5106]}, "method": {"name": "HSE06 supercell at one k-point, with the atoms held where r²SCAN+rVV10 left them after a search in PBEsol, and corrected for its size", "program": "VASP 6.6.1, with our DFT code for the band gap and the permittivities, and pydefect 0.10.1 for the correction", "known_error": "Seven anion vacancies' levels were 0.5 eV from measured ones on average."}, "notes": ["Only the nearest neighbours are listed, so longer bonds may be left out.", "The remaining notes are on the crystal's structure and ground state.", "Dy is calculated as trivalent, with its 4f electrons held in the core, so their moment and levels are left out. Its PAW file is pslibrary's, regenerated with an added f projector that was set by agreement with VASP.", "The gap in r²SCAN+rVV10 is usually too narrow, but the 4f levels that are left out, above all Pr's and Tb's, can really lie inside a wide gap, and make the real one narrower still."], "caution": "Some of these results are doubtful; see the notes after them.", "structure": {"cell": {"a": 6.016, "b": 8.541, "c": 8.862, "alpha": 110.51, "beta": 111.39, "gamma": 90.85}, "sites": [["Dy", "2i", 0.1937, 0.1473, 0.314], ["H", "2i", 0.0155, 0.1622, 0.6003], ["H", "2i", 0.1723, 0.7747, 0.5361], ["H", "2i", 0.2856, 0.8645, 0.9704], ["H", "2i", 0.2493, 0.5187, 0.171], ["H", "2i", 0.3121, 0.7765, 0.7881], ["C", "2i", 0.1808, 0.2061, 0.9361], ["C", "2i", 0.3519, 0.3555, 0.97], ["C", "2i", 0.3624, 0.5109, 0.0979], ["C", "2i", 0.3874, 0.5356, 0.51], ["C", "2i", 0.4919, 0.3439, 0.8714], ["C", "2i", 0.493, 0.8212, 0.2594], ["O", "2i", 0.0226, 0.8227, 0.5106], ["O", "2i", 0.041, 0.1212, 0.7787], ["O", "2i", 0.1802, 0.173, 0.0627], ["O", "2i", 0.1996, 0.8183, 0.8425], ["O", "2i", 0.1909, 0.4385, 0.4275], ["O", "2i", 0.4159, 0.9357, 0.2031], ["O", "2i", 0.4566, 0.1685, 0.5872], ["O", "2i", 0.4245, 0.6904, 0.609]], "relaxed_in": "r²SCAN+rVV10", "starting_structure": "a measured one from the Crystallography Open Database"}, "values": {"host_band_gap_eV": 4.71, "stable_charges": [2, 0], "transition_levels": [{"charges": "+2/0", "above_valence_band_eV": 2.17, "below_conduction_band_eV": 2.54}]}, "ground_state": {"method": "r²SCAN+rVV10", "program": "our DFT code", "energy_above_hull_meV_per_atom": 85, "magnetic_order_without_4f_moments": "none"}, "notes_on_the_results": {"notes": ["Charges from +2 to −2 were calculated, in a supercell of 120 atoms whose images lie 9.9 Å apart. There, at one mean-value k-point, away from Γ, VASP relaxed 17 defect structures with PBEsol, and then, with r²SCAN+rVV10, the best at each charge that the defect held. A relaxation stops, often at its first step in the second functional, once it is predicted to gain under 4 meV more in the first or 8 meV in the second, and that gain is counted. One that runs out of steps may have up to 50 meV left. The size correction (after Kumagai and Oba) uses a static permittivity of 4.2 to 6.7 by axis. Of three sites it is on the one that is lowest at a charge of 0, by 1.42 and 1.48 eV in PBEsol. Its other charges were started only there, and on another site its levels may differ. Of the eight sites that O has, only three were calculated.", "VASP then ran HSE06 on three of the defect's structures and on the perfect cell, with the atoms held. Those are the states that were stable in r²SCAN or might become so, and the hybrid hasn't tested any other charge. The valence-band top is the perfect cell's highest level, moved by r²SCAN's step from its k-point to the true top, and the gap of 4.7 eV is HSE06's by our DFT code. The 4f electrons of Dy are held in the core, so any band edge, level or trapping that they would bring is left out.", "As the Fermi level rises through the gap, the defect's charge goes from +2 to 0. (+2/0) lies 2.17 eV above the valence-band top and 2.54 eV below the conduction-band bottom. It takes more than one electron at once (negative U), and there the charge +1 lies 0.92 eV higher. No negative state was found to be stable in the gap.", "Counting from the valence-band top, the study from r²SCAN+rVV10's energies, in the same gap, has (+2/0) at 2.04 eV.", "At a charge of 0, its 2 nearest H (at first 0.98 Å away) move about 0.55 Å inwards, and two H have formed a bond of 0.74 Å. At a charge of +2, one H atom nearby moves 1.4 Å away from the site, and then has 1 O at 1.00 Å, while 2 other H atoms move 0.7 Å, and 4 atoms have between them formed 2 H–O bonds of 1.00 Å.", "HSE06 often makes so wide a gap too narrow, by a few tenths of an eV or, in the widest, by over 2 eV, so levels may lie further from one edge or both than is given, and one just inside the true gap may be missed."]}, "run_times": {"this_property": ["Our DFT code, r²SCAN single point, 2 runs (40 atoms): 8 s (36 k-points) and 19 s (120 k-points) on 16 vCPUs (AMD EPYC).", "Our DFT code, r²SCAN single point with band energies, 3 runs (40 atoms): from 11 s (36 k-points, bands at 37 k-points) to 18 s (36 k-points, bands at 113 k-points) on 16 vCPUs, summing to 43 s.", "Our DFT code, HSE06 single point with band energies (40 atoms, 18 k-points, bands at 3 k-points): 2.6 min on 16 vCPUs (AMD EPYC).", "Our DFT code, r²SCAN DFPT Γ-point phonons, permittivity and Born charges with their ground state (40 atoms, 36 k-points): 35 min on 16 vCPUs (AMD EPYC).", "pydefect, finite-size charge corrections, 15 runs: 2 to 4 s each on 4 vCPUs, summing to 41 s.", "Its runs, timed or not, include those on the perfect crystal, and the semilocal search for the defect's structures."]}}